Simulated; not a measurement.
{"formula": "Co3Si2O5(OH)4", "space_group": "P31m", "property": "magnetic ground state among collinear orders", "method": {"name": "r²SCAN+U+rVV10 (U = 2.3 eV on Co)", "program": "dft", "known_error": "On oxides and halides with a U in our tests, it told rightly whether a magnet has a net moment or is an antiferromagnet in 158 of 184, missed measured ordered moments by 0.3 μB on average, and gave an order to 10 of 11 that really have none. Its competing phases and elements may have used any of our builds. Put on one zero, their energies agreed within 0.13 meV per atom in nine of ten, but about one magnetic run in fifty ended in another state."}, "notes": ["The moments are spins alone, and a site's is that within a sphere whose radius is about 0.4 of its atom's shortest bond.", "A label such as O1 counts that element's sites, in the structure's order.", "In our tests on oxides, the gap in r²SCAN with a U missed measured ones by 0.5 eV on average, and was about as often too wide as too narrow."], "caution": "Some of these results are doubtful; see the notes after them.", "structure": {"cell": {"a": 5.318, "c": 7.288}, "sites": [["Co", "3c", 0.3339, 0, 0], ["H", "1a", 0, 0, 0.2835], ["H", "3c", 0.656, 0, 0.7274], ["Si", "2b", "1/3", "2/3", 0.3844], ["O", "1a", 0, 0, 0.1515], ["O", "2b", "1/3", "2/3", 0.1657], ["O", "3c", 0.511, 0, 0.4666], ["O", "3c", 0.6632, 0, 0.8595]], "relaxed_in": "r²SCAN+U+rVV10 (U = 2.3 eV on Co)", "starting_structure": "a calculated one from the Open Quantum Materials Database"}, "values": {"magnetic_order": "antiferromagnetic", "kind_of_order_is_decided_in_this_method": true, "net_moment_μB_per_formula_unit": 0.0, "site_moments_μB": {"Co": [2.6, -2.6], "O1": [0.05, -0.05], "O4": [0.05, -0.05, 0.0]}, "list_of_orders": [{"order": "the ground state's order (spins opposed in 4/9 of the Co–Co pairs at 3.07 Å and all at 7.29 Å)", "energy_meV_per_magnetic_atom": -0.7}, {"order": "spins opposed in 4/9 of the Co–Co pairs at 3.07 Å and none at 7.29 Å", "energy_meV_per_magnetic_atom": -0.7}, {"order": "spins opposed in none of the Co–Co pairs at 3.07 Å and all at 7.29 Å", "energy_meV_per_magnetic_atom": 0.0}, {"order": "parallel spins", "energy_meV_per_magnetic_atom": 0}]}, "ground_state": {"method": "r²SCAN+U+rVV10", "program": "dft", "energy_above_hull_meV_per_atom": 0}, "notes_on_the_results": {"notes": ["By their coarse meshes of k-points, the list's energies can be several meV off.", "Spins are opposed in 4/9 of the Co–Co pairs at 3.07 Å. The spins form (101) layers 1.3 Å apart, three up and three down.", "This is the lowest state found from ten collinear starts. The list's distances and energies, per Co, are from rougher runs with fewer k-points, on the structure relaxed from parallel spins. With the two compared states relaxed and with the full k-points, this state lies 0.8 meV per Co below parallel spins. The list leaves out further states, from +2.1 up.", "The electrons with a U may settle in several states, and this is the lowest that a search found in this cell."]}}